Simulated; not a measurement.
{"formula": "RbAgFe2Br8", "space_group": "P-3", "property": "magnetic ground state among collinear orders", "method": {"name": "r²SCAN+U+rVV10 (U = 2.5 eV on Fe)", "program": "dft", "known_error": "On oxides and halides with a U in our tests, it told rightly whether a magnet has a net moment or is an antiferromagnet in 158 of 184, missed measured ordered moments by 0.3 μB on average, and gave an order to 10 of 11 that really have none. Its competing phases and elements may have used any of our builds. Put on one zero, their energies agreed within 0.13 meV per atom in nine of ten, but about one magnetic run in fifty ended in another state."}, "notes": ["The moments are spins alone, and a site's is that within a sphere whose radius is about 0.4 of its atom's shortest bond.", "A label such as Br1 counts that element's sites, in the structure's order.", "In our tests on five chlorides and bromides, the gap in r²SCAN with a U was up to 1.5 eV too narrow."], "caution": "Some of these results are doubtful; see the notes after them.", "structure": {"cell": {"a": 6.692, "c": 9.559}, "sites": [["Rb", "1a", 0, 0, 0], ["Ag", "1b", 0, 0, 0.5], ["Fe", "2d", "1/3", "2/3", 0.2506], ["Br", "2d", "1/3", "2/3", 0.0049], ["Br", "6g", -0.0065, 0.3327, 0.323]], "relaxed_in": "r²SCAN+U+rVV10 (U = 2.5 eV on Fe)", "starting_structure": "a calculated one from the Alexandria database"}, "values": {"magnetic_order": "antiferromagnetic", "kind_of_order_is_decided_in_this_method": true, "net_moment_μB_per_formula_unit": 0.0, "site_moments_μB": {"Fe": [3.86, -3.86], "Br1": [0.14, -0.14], "Br2": [0.12, -0.12]}, "list_of_orders": [{"order": "the ground state's order (spins opposed in 1/3 of the Fe–Fe pairs at 6.14 Å and 2/3 at 6.15 Å)", "energy_meV_per_magnetic_atom": -11.2}, {"order": "spins opposed in 2/3 of the Fe–Fe pairs at 6.14 Å and 2/3 at 6.15 Å", "energy_meV_per_magnetic_atom": -10.8}, {"order": "spins opposed in 1/3 of the Fe–Fe pairs at 6.14 Å and 1/3 at 6.15 Å", "energy_meV_per_magnetic_atom": -10.2}, {"order": "spins opposed in 2/3 of the Fe–Fe pairs at 6.14 Å and 1/3 at 6.15 Å", "energy_meV_per_magnetic_atom": -10.1}, {"order": "spins opposed in all of the Fe–Fe pairs at 6.14 Å and all at 6.15 Å", "energy_meV_per_magnetic_atom": -8.3}, {"order": "parallel spins", "energy_meV_per_magnetic_atom": 0}]}, "ground_state": {"method": "r²SCAN+U+rVV10", "program": "dft", "energy_above_hull_meV_per_atom": 9}, "notes_on_the_results": {"notes": ["By their coarse meshes of k-points, the list's energies can be several meV off.", "Spins are opposed in 1/3 of the Fe–Fe pairs at 6.14 Å and in 2/3 at 6.15 Å. With its spins parallel, the net moment is 10.00 μB per formula unit, which counts the spin outside the spheres too.", "This is the lowest state found from nine collinear starts. The list's distances and energies, per Fe, are from rougher runs with fewer k-points, on the structure relaxed from parallel spins. With the full k-points, and relaxed only where that promised a gain, this state lies 11.0 meV per Fe below parallel spins. Relaxing this order promised next to no gain, so its structure is the one to which the parallel start relaxed. The list leaves out further states, from −5.6 up."]}}